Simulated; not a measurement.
{"formula": "Na5AsS4Cl2", "space_group": "Amm2", "property": "band gap", "method": {"name": "HSE06, without phonons or spin–orbit coupling, but for the values that name the coupling", "program": "dft", "known_error": "In our tests on 150 semiconductors to which it gave 1 to 4 eV, HSE06 missed the measured gap by 0.3 eV on average, and was up to about 1 eV too narrow in ionic ones."}, "notes": ["Coordinates of k are in the reciprocal axes of the conventional cell."], "values": {"band_gap_eV": 3.22, "gap_type": "indirect, but nearly direct", "valence_top_at": "zone-boundary point k = (0.5, 1, 0)", "conduction_bottom_at": "zone-boundary point k = (0, 1, 0)", "least_direct_gap_eV": 3.25, "least_direct_gap_at": "zone-boundary point k = (0, 1, 0)", "band_gap_with_spin_orbit_eV": 3.22}, "structure": {"cell": {"a": 8.071, "b": 10.726, "c": 6.689}, "sites": [["Na", "2a", 0, 0, 0], ["Na", "8f", 0.2543, 0.1957, 0.4852], ["As", "2b", 0.5, 0, 0.9718], ["S", "4c", 0.2826, 0, 0.78], ["S", "4e", 0.5, 0.1624, 0.1667], ["Cl", "4d", 0, 0.198, 0.2271]], "relaxed_in": "r²SCAN+rVV10", "starting_structure": "a calculated one, made by putting other elements into a structure from the Materials Project or the Crystallography Open Database and relaxing it with the learned potential PET-OMat"}, "ground_state": {"method": "r²SCAN+rVV10", "program": "dft", "energy_above_hull_meV_per_atom": 48, "band_gap_eV": 2.37, "magnetic_order": "none"}, "notes_on_the_results": {"notes": ["Spin–orbit coupling doesn't change the gap in r²SCAN on this structure, and so is taken not to change HSE06's."]}, "run_times": {"this_property": ["HSE06 single point with band energies (12 atoms, 45 k-points, bands at 4 k-points): 34 s on 16 vCPUs (Intel Xeon).", "r²SCAN single point, 2 runs (12 atoms): 13 s (45 k-points) and 16 s (144 k-points) on 4 vCPUs (Intel Xeon).", "r²SCAN single point with band energies, 2 runs (12 atoms, 45 k-points): 23 s (bands at 21 k-points) and 36 s (bands at 57 k-points) on 4 vCPUs (Intel Xeon).", "r²SCAN+SOC single point with band energies (12 atoms, 45 k-points, with a search for the band edges over many further k-points): 42 s on 16 vCPUs (Intel Xeon).", "Together these used 26 vCPU-minutes.", "Of these, the runs added for a study of the band edges with spin–orbit coupling (methods run: r²SCAN, r²SCAN+SOC) used 17 vCPU-minutes.", "A calculation may also rest on runs that weren't added for it."]}}